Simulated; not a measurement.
{"formula": "FeGaGe", "space_group": "Fddd", "property": "plasma frequency and Fermi velocity", "method": {"name": "r²SCAN", "program": "The DFT code and BoltzTraP2 26.3.1", "known_error": "In our tests on 28 metals, its plasma frequencies missed the measured ones by 13% in the median and were mostly too high, most of all in the magnets Fe and FeSn, at 1.7 and 2.6 times the measured."}, "notes": ["BoltzTraP2 interpolated the bands from 520 irreducible k-points. The sums over the Fermi surface are at 300 K, without spin–orbit coupling. The plasma frequency is Drude's, unscreened. All electrons are taken to have one mean free path λ, which isn't calculated. Correlations that make electrons heavier are left out.", "These are the figures of the magnetic order that is given, and can change much with that order.", "The remaining notes are on the crystal's structure and ground state.", "r²SCAN puts the magnetic metals Cr, Fe and Co too low in energy beside many of their compounds, so one that has been made can seem unstable, most of all where that element is among its competing phases.", "r²SCAN can give a metal moments that are too large, or that the real one lacks, and can choose the wrong order."], "structure": {"origin_choice": 2, "cell": {"a": 5.052, "b": 8.643, "c": 16.025}, "sites": [["Fe", "16g", 0.125, 0.125, 0.2527], ["Ga", "16g", 0.125, 0.125, 0.5361], ["Ge", "16f", 0.125, 0.2899, 0.125]], "relaxed_in": "r²SCAN", "starting_structure": "a calculated one from the Materials Project"}, "values": {"plasma_frequency_eV": 4.11, "rms_fermi_velocity_1e5_m_per_s": 4.42, "resistivity_times_mean_free_path_1e-16_ohm_m2": 15.3, "lowest_plasma_frequency_eV": 3.81, "highest_plasma_frequency_eV": 4.64, "resistivity_times_mean_free_path_along_best_axis_1e-16_ohm_m2": 12.8, "resistivity_times_mean_free_path_along_worst_axis_1e-16_ohm_m2": 18.5, "spin_polarisation_of_current_percent": 52}, "ground_state": {"method": "r²SCAN", "program": "dft", "energy_above_hull_meV_per_atom": 107, "magnetic_order": "ferromagnetic"}, "notes_on_the_results": {"notes": ["The plasma frequency is 4.64 eV along a, 3.82 along c and 3.81 along b, with a root mean square of 4.11.", "The resistivity times λ is 12.8 × 10⁻¹⁶ Ω m² along a, 15.7 along b and 18.5 along c, with a harmonic mean of 15.3.", "The mean plasma frequency is 3.58 eV for the majority spin and 2.01 eV for the minority spin, which add in squares. In these sums the two spins have 0.19 and 0.29 states per eV and atom, with root-mean-square velocities of 6.09 and 2.80 × 10⁵ m/s. With one relaxation time, the current's spin polarisation is 52%, in favour of the majority spin."]}, "run_times": {"this_property": ["r²SCAN single point with band energies, 5 runs (12 atoms, 480 k-points, spin-polarised): from 34 s (bands at 88 k-points) to 64 s (bands at 320 k-points) on 16 vCPUs, summing to 3.8 min.", "BoltzTraP2, band interpolation and Boltzmann transport, 3 runs (12 atoms): from 16 s (14 bands, 88 irreducible k-points) to 22 s (15 bands, 520 irreducible k-points) on 4 vCPUs (AMD EPYC), summing to 58 s.", "Together these used 65 vCPU-minutes."]}}